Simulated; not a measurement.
{"formula": "TaV4Ru5", "space_group": "P4/mmm", "property": "Bader charges", "method": {"name": "r²SCAN, with Bader's analysis of the density", "program": "our DFT code", "known_error": "In our tests on over 100 crystals, our DFT code's and VASP's mean charges of an element differed by 0.01 e in the median, and by about 0.3 e at most, in perchlorates, where our DFT code's match a calculation with all the electrons."}, "notes": ["A Bader charge is not an oxidation state: in a salt it's usually smaller, and in an alloy it also counts how the atoms share the space.", "Our own script averages the atoms' charges, and gives any maximum of the density on a bond between two like atoms of a non-metal or metalloid to those atoms.", "Electrons between the atoms, as in an electride, count as an atom's unless the density has a maximum there.", "The values leave out spin–orbit coupling.", "The remaining notes are on the crystal's structure and ground state.", "r²SCAN can give a metal moments that are too large, or that the real one lacks, and can choose the wrong order."], "caution": "The crystal's structure or ground state is in some doubt; see the notes after the results.", "values": {"mean_charges_e": {"Ta": 0.98, "V": 1.13, "Ru": -1.1}, "mean_basin_volumes_Å3": {"Ta": 15.0, "V": 9.1, "Ru": 17.5}}, "structure": {"cell": {"a": 2.953, "c": 15.914}, "sites": [["Ta", "1a", 0, 0, 0], ["V", "2g", 0, 0, 0.2095], ["V", "2g", 0, 0, 0.4039], ["Ru", "1d", 0.5, 0.5, 0.5], ["Ru", "2h", 0.5, 0.5, 0.1244], ["Ru", "2h", 0.5, 0.5, 0.3103]], "relaxed_in": "r²SCAN", "starting_structure": "a calculated one from the Alexandria database"}, "ground_state": {"method": "r²SCAN", "program": "our DFT code", "energy_above_hull_meV_per_atom": 46, "magnetic_order": "ferromagnetic", "kind_of_order_is_decided_in_this_method": false}, "notes_on_the_results": {"notes": ["The remaining notes are on the crystal's structure and ground state.", "The magnetic order is undecided, since the lowest states are too close to rank with confidence."]}, "run_times": {"this_property": ["Our DFT code, r²SCAN single point with Bader charges (10 atoms, 676 k-points, spin-polarised): 33 s on 16 vCPUs (AMD EPYC)."]}}